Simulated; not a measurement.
{"formula": "BaMoO3", "space_group": "C222_1", "property": "surface energy and band edges", "of": {"face": "(1 1 0)", "termination": "half a plane of Ba2O2, with 2 O at 0.92 Å beneath it as cut"}, "method": {"name": "r²SCAN+U (U = 2.7 eV on Mo) on a slab", "program": "dft"}, "notes": ["The cut leaves half of one plane on each side, and a face that ends in a whole plane can have very different values.", "The cut breaks 28.3 Ba–O (2.89 to 3.04 Å) and 3.5 Mo–O (2.08 Å) bonds per nm², for the two new faces together.", "In the slab, the orbitals that have a U started from the crystal's own filling. The free atoms were slightly shaken. The outer ions' other fillings weren't searched, and one may lie lower.", "The slab is bare and stoichiometric. A learned potential (PET-OMat) chose its cut and starting positions, from which r²SCAN+U relaxed it.", "The remaining notes are on the crystal's structure and ground state.", "The gap in r²SCAN+U may be too narrow, but a U on Mo or W can also open a gap in a crystal that is really a metal.", "r²SCAN+U can choose the wrong magnetic order, or give one to a crystal that really has none.", "With a U, an order of the d orbitals can distort a crystal far more than it really does."], "caution": "Some of these results are doubtful; see the notes after them.", "structure": {"cell": {"a": 5.899, "b": 10.099, "c": 9.685}, "sites": [["Ba", "4a", 0.0025, 0, 0], ["Ba", "4b", 0, 0.6729, 0.25], ["Mo", "8c", 0.0001, 0.3361, 0.3862], ["O", "4a", 0.5036, 0, 0], ["O", "4b", 0, 0.182, 0.25], ["O", "8c", 0.2337, 0.4132, 0.2568], ["O", "8c", 0.247, 0.2509, 0.0056]], "relaxed_in": "r²SCAN+U (U = 2.7 eV on Mo)", "starting_structure": "a calculated one from the Open Quantum Materials Database", "slab": {"atoms": 120, "thickness_A": 15.3, "surface_cell": {"a": 9.69, "b": 11.7, "gamma": 90.0}}}, "values": {"surface_energy_J_per_m2": null, "ionisation_energy_eV": null, "electron_affinity_eV": null}, "ground_state": {"method": "r²SCAN+U", "program": "dft", "energy_above_hull_meV_per_atom": 73, "magnetic_order": "antiferromagnetic"}, "notes_on_the_results": {"notes": ["The slab, or the cell that it's set against, may not have kept the crystal's state of spins and orbitals. So its figures are unreliable, and none is given as a value.", "The remaining notes are on the crystal's structure and ground state.", "The crystal's relaxation began in space group P6_3/mmc with 20 atoms in the primitive cell, and didn't keep that symmetry.", "The crystal lies 73 meV per atom above another structure of this formula, one built by analogy with a form of SrMoO₃, in space group P4/mmm.", "Another structure of this formula, one from the Materials Project in space group P4/mmm, lies 54 meV per atom below the crystal.", "A U works against bonds between atoms of Mo or W, and favours moments in their place: in our tests with r²SCAN, it removed the pairs of MoO₂'s measured structure, and took the real La₂Mo₂O₇ from 9 to 67 meV per atom above the hull. This crystal has such bonds, so its energy above the hull is probably too high. Here such atoms have moments and lie near enough to bond, so those moments, the structure and any gap may be false."], "on_the_method": {"known_error": "None applies, since it gives no value."}}, "run_times": {"this_property": ["The learned potential PET-OMat, first guess at the structure, which DFT may not use (40 atoms): 11 s on 4 vCPUs (Intel Xeon).", "The learned potential PET-OMat, screening and relaxations of candidate slabs, 5 runs: from 7 s (at most 96 atoms) to 6.2 min (at most 200 atoms, 8 faces) on 16 vCPUs, summing to 15 min.", "r²SCAN+U relaxation in a fixed cell, 8 runs (spin-polarised): from 2.3 min (40 atoms, 30 k-points, 7 steps) to 25 min (120 atoms, 6 k-points, cell with vacuum, 10 steps) on 16 vCPUs (Intel Xeon), summing to 78 min.", "r²SCAN+U single point, 11 runs (spin-polarised): from 28 s (40 atoms, 30 k-points) to 11 min (120 atoms, 8 k-points, cell with vacuum) on 16 vCPUs, summing to 32 min.", "r²SCAN+U single point with band energies, 2 runs (spin-polarised): 22 s (40 atoms, 18 k-points, bands at 1 k-point) and 16 min (120 atoms, 15 k-points, bands at 22 k-points, cell with vacuum) on 16 vCPUs (Intel Xeon).", "HSE06 single point with band energies, 2 runs (40 atoms, 18 k-points, bands at 3 k-points, spin-polarised): 99 s to 1.8 min each on 32 vCPUs (Intel Xeon).", "PBEsol+U single point, 2 runs (40 atoms, 6 k-points, spin-polarised): 23 to 25 s each on 4 vCPUs (AMD EPYC).", "PBEsol+U search for the lowest filling of the orbitals (40 atoms, 6 k-points, spin-polarised, light settings): 8.5 min on 4 vCPUs (AMD EPYC).", "HSE06 single point, with its SCF unconverged, 2 runs (80 atoms, 6 k-points, spin-polarised, cell with vacuum): 19 to 30 min each on 32 vCPUs (Intel Xeon).", "Together these used 66 vCPU-hours.", "These runs were for 4 cuts of its faces together."]}}